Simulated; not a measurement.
{"formula": "Sc2Al", "space_group": "P6_3/mmc", "property": "relaxed structure and ground state", "method": {"name": "r²SCAN+D3", "program": "dft", "in_general": "The crystal is relaxed with density functional theory in a plane-wave PAW code, using r²SCAN+D3, with spin. That is r²SCAN, a meta-GGA functional, with the D3(BJ) correction for dispersion forces. DFT starts from a learned potential's guess (PET-MAD or PET-OMat) where that lies near the starting structure, and from the starting structure too where the guess goes far. A few collinear magnetic orders are tried wherever a moment survives, and the relaxation keeps the starting symmetry unless such an order lowers it. All this is at 0 K, for perfectly ordered crystals, without zero-point energy, spin–orbit coupling or a Hubbard U. D3 adds an attraction between pairs of atoms, whose strength goes by their elements and their numbers of neighbours. It is used with Becke–Johnson damping and without its three-body term. D4 has one, but its pair terms differ too, since they depend on charges and have other fitted numbers. In the binding between layers, chains or molecules, that difference outweighed the triples in about half of 38 crystals that we compared. For some elements the pairs' strength can change abruptly with the number of neighbours, which put steps of up to 75 meV per atom in the energies of their measured crystals as we scaled the cells. Such steps turned up with Cr, Mn, Fe, Co, Ni, Ge, Mo, Tc, Ru, Pd, In, Sn, W, Re, Tl and Pb, though seldom with some of them."}, "structure": {"cell": {"a": 4.861, "c": 6.122}, "sites": [["Sc", "2a", 0, 0, 0], ["Sc", "2c", "1/3", "2/3", 0.25], ["Al", "2d", "1/3", "2/3", 0.75]], "relaxed_in": "r²SCAN+D3", "starting_structure": "a calculated one from the Materials Project", "before_relaxation": {"space_group": "P6_3/mmc", "cell": {"a": 4.893, "c": 6.161}, "sites": [["Sc", "2a", 0, 0, 0], ["Sc", "2c", "1/3", "2/3", 0.25], ["Al", "2d", "1/3", "2/3", 0.75]]}}, "values": {"volume_Å3_per_atom": 20.88, "density_g_per_cm3": 3.1, "formation_energy_eV_per_atom": -0.381, "band_gap_eV": 0.0, "magnetic_order": "ferromagnetic", "net_spin_moment_μB_per_formula_unit": 0.77, "largest_atomic_spin_moment_μB": 0.31}, "notes_on_the_results": {"notes": ["Relaxed Sc₂Al: space group P6_3/mmc, 6 atoms in the primitive cell, 20.88 Å³ per atom, 3.10 g/cm³", "Neighbours: Sc1 has 8 Sc (2 at 3.06 and 6 at 3.20 Å) and 6 Al at 3.20 Å. Sc2 has 5 Al (3 at 2.81 and 2 at 3.06 Å) and 6 Sc at 3.20 Å. Al has 11 Sc (3 at 2.81, 2 at 3.06 and 6 at 3.20 Å).", "Formation energy: −0.381 eV per atom, from hcp Sc (space group P6_3/mmc, ferromagnetic in r²SCAN+D3, unlike the real metal; the moments lower it by about 40 meV per atom) and fcc Al (space group Fm-3m).", "Magnetism: ferromagnetic, with a net moment of 0.77 μB per formula unit (μ₀M = 0.143 T). The moments within atomic spheres, whose radii are about 0.4 of each atom's shortest bond and so grow with it, are Sc1 0.31, Sc2 0.18, Al −0.04 μB. DFT often gives a metal weak moments that the real one lacks, so these may not be real.", "This is the lowest state found from eight collinear starts. On the structure relaxed from parallel spins, rougher runs with fewer k-points give the states these energies in meV per Sc: parallel, 0; no moments, +6.5. With each relaxed and with the full k-points, the best other state lies 7.5 meV per Sc higher.", "Band gap (r²SCAN+D3): none, so it is a metal. The density of states at the Fermi level, averaged over about 0.1 eV, is 0.91 per eV per atom. Its spin polarisation is 51%, in favour of the majority spin."]}, "run_times": {"this_calculation": ["r²SCAN+D3 single point, 7 runs (6 atoms): from 4 s (294 k-points, light settings) to 11 s (800 k-points, spin-polarised) on 4 vCPUs (AMD EPYC), summing to 56 s.", "r²SCAN+D3 single point, 3 runs (12 atoms, 192 k-points, spin-polarised, light settings): 7 to 47 s each on 16 vCPUs, summing to 65 s.", "r²SCAN+D3 relaxation, 2 runs (6 atoms): 4 s (800 k-points, 4 steps) and 5 s (384 k-points, spin-polarised, 5 steps) on 16 vCPUs (AMD EPYC).", "r²SCAN+D3 single point, 2 runs (6 atoms, 294 k-points, spin-polarised, light settings): 12 to 36 s each on 4 vCPUs (AMD EPYC).", "r²SCAN+D3 single point with band energies (6 atoms, 800 k-points, bands at 162 k-points, spin-polarised): 21 s on 16 vCPUs (AMD EPYC).", "s-dftd3, D3 dispersion energies at several volumes (6 atoms): 2 s on 4 vCPUs (AMD EPYC).", "Together these used 32 vCPU-minutes."]}}